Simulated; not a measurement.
{"material": "amorphous Sn₄₅Al₂₈In₂₇ oxide", "nominal_atomic_percent": {"Al": 10.28, "In": 9.91, "O": 63.3, "Sn": 16.51}, "how_its_cells_were_made": "The learned potential PET-MAD-S 1.6 cooled 6 melts of about 99 atoms (starting temperature 3700 to 4100 K) at 81 to 90 K/ps, with its pressure corrected to DFT's, to 45% of their starting temperature, and then to 300 K in a few ps. VASP, in r²SCAN+rVV10 without spin, then relaxed each glass's atoms and volume at 0 K. Springs kept the hot anions from pairing. So fast a quench leaves more disorder than a real glass has, and the composition may really crystallise or unmix.", "cell": "Number 6 of 6. One cell's values scatter about the glass's.", "atoms_in_the_cell": {"Al": 10, "In": 10, "O": 62, "Sn": 16}, "structure": {"method": "A learned potential's quench, last relaxed in r²SCAN+rVV10 by our DFT code.", "cubic_cell_side_angstrom": 10.673, "positions_angstrom": {"Al": [[4.49, 10.26, 10.08], [6.78, 2.32, 10.17], [4.6, 7.88, 8.69], [10.07, 2.71, 2.36], [4.94, 8.89, 2.01], [4.69, 1.65, 1.59], [2.74, 9.02, 3.64], [7.1, 3.36, 2.37], [5.85, 3.3, 7.02], [1.22, 8.14, 6.41]], "In": [[9.93, 7.77, 8.75], [7.14, 7.99, 0.06], [9.99, 3.62, 8.73], [2.02, 8.08, 0.41], [8.55, 2.11, 5.28], [9.83, 5.51, 1.04], [8.83, 0.17, 9.79], [0.29, 0.36, 4.11], [3.46, 1.39, 5.1], [1.78, 6.04, 3.57]], "O": [[0.21, 10.34, 9.65], [8.07, 6.1, 10.6], [4.48, 7.69, 6.88], [2.06, 1.61, 9.17], [8.88, 6.84, 2.35], [9.44, 3.81, 6.32], [10.01, 8.05, 6.53], [10.6, 7.67, 10.66], [7.09, 9.36, 6.6], [2.58, 3.29, 4.65], [6.97, 2.01, 6.57], [2.87, 1.9, 1.28], [5.97, 6.95, 4.92], [7.89, 1.32, 0.59], [5.99, 6.9, 9.16], [9.1, 5.85, 8.13], [1.42, 1.56, 6.19], [4.87, 0.0, 5.81], [8.11, 3.55, 9.61], [3.05, 4.16, 10.07], [3.62, 5.83, 4.54], [3.12, 7.15, 9.51], [7.29, 9.53, 3.95], [1.08, 6.89, 7.71], [6.6, 5.0, 7.11], [5.17, 3.91, 5.48], [8.29, 8.91, 9.17], [0.85, 7.01, 2.07], [0.35, 2.26, 0.8], [10.14, 9.06, 3.88], [9.58, 0.92, 2.61], [6.2, 7.62, 2.02], [5.74, 3.43, 8.99], [4.74, 1.31, 10.31], [3.71, 4.91, 7.61], [6.31, 4.76, 3.11], [9.49, 0.26, 5.7], [0.54, 5.44, 5.18], [8.42, 9.42, 1.21], [3.21, 8.34, 2.05], [1.56, 9.65, 7.13], [5.54, 0.04, 1.91], [9.81, 1.6, 8.28], [8.72, 3.81, 1.95], [0.57, 4.85, 10.19], [4.5, 9.07, 3.79], [7.34, 2.01, 3.51], [4.84, 9.7, 8.46], [10.45, 2.55, 4.21], [5.19, 8.86, 0.16], [2.3, 0.03, 3.97], [1.91, 7.97, 4.8], [8.44, 6.91, 4.94], [5.96, 2.89, 1.1], [0.9, 9.83, 1.68], [3.12, 4.83, 2.16], [2.82, 9.97, 10.45], [0.5, 4.29, 2.34], [4.48, 2.0, 7.3], [1.1, 4.02, 7.67], [4.56, 2.19, 3.31], [6.96, 0.87, 9.03]], "Sn": [[9.53, 5.86, 6.17], [0.83, 0.61, 7.87], [1.89, 3.72, 1.01], [6.05, 0.36, 7.39], [0.89, 3.47, 5.69], [2.14, 5.5, 8.71], [8.73, 9.09, 5.32], [5.55, 8.84, 5.38], [7.15, 5.27, 9.02], [3.81, 2.65, 9.05], [10.07, 8.48, 1.95], [7.16, 6.57, 3.35], [4.81, 5.81, 6.2], [1.45, 0.61, 0.37], [7.62, 0.28, 2.37], [4.26, 4.12, 3.67]]}}, "density": {"method": "The volume that VASP's r²SCAN+rVV10 gave after the learned potential's quench.", "known_error": "It was 4% from the measured density (root mean square) in 45 oxide glasses and dense films.", "g_per_cm3": 5.89}, "thermal_conductivity": {"method": "Calculated by the harmonic theory of Allen and Feldman, in r²SCAN+rVV10 without spin, by our plane-wave PAW DFT code. That relaxed the cell's atoms again at its volume, to 0.003 eV/Å, and found its force constants by perturbation theory, at 500 eV and Γ. They were interpolated to 4×4×4 wavevectors, with the long-ranged forces of the Born charges. A mode's diffusivity sums its couplings to the others by the heat flux, and we gave that sum's delta function a Gaussian's standard deviation of 1.2 meV, which is four spacings of the lower half of the modes. The modes have Bose–Einstein statistics, and the structure is frozen at every temperature. Anharmonicity, the long free paths of sound waves, any electrons' heat and a film's interfaces are left out.", "known_error": "It usually reads low, and it failed its check on films. For about 55 bulk oxide glasses at room temperature, it gave a median 0.8 of the measured value, and 0.65 to 1.1 for eight in ten. About a quarter of those were measured as diffusivities, which we multiplied by our own heat capacities. For 19 oxide and nitride films the median was 0.8 too, but that range was 0.5 to 1.6, and it predicted the changes between one laboratory's films no better than assuming none. In–Zn and In–Ga–Zn oxides read 0.45 to 0.75, and no oxide of Hf or Zr could be checked. Other temperatures are nearly unchecked, and the cold values can be much lower still, as Si₃N₄'s was at 100 K.", "at_300_k_w_per_m_k": 0.829, "along_x_y_and_z_at_300_k_w_per_m_k": [0.842, 0.825, 0.821], "by_temperature_w_per_m_k": {"100 K": 0.421, "150 K": 0.578, "200 K": 0.691, "250 K": 0.771, "300 K": 0.829, "400 K": 0.902, "500 K": 0.942, "600 K": 0.967}}, "dielectric_response": {"method": "Perturbation theory in r²SCAN+rVV10 by our DFT code, on a shifted 2×2×2 mesh, with the ions' part from the harmonic modes at Γ. One soft mode can dominate that part in a cell.", "known_error": "These weren't themselves checked against measurements. In 356 oxide cells both constants were a median 2% above those of a method in VASP, whose static constant erred by about 25% against measured oxides. That one was 1.6 to 1.8 times too high for five of nine films with much La or Zr, and only 0.4 to 0.6 of the four highest measured constants, those of Nb₂O₅, SrTa₂O₆, LaLuO₃ and a bismuth borate.", "electronic_dielectric_constant": 3.89, "static_dielectric_constant": 13.9, "mean_born_charges_e": {"Al": 2.95, "In": 3.3, "O": -2.04, "Sn": 4.0}}, "run_times": ["r²SCAN+rVV10 relaxation, perturbation theory with a field and Allen–Feldman sums in our DFT code (98 atoms): 451 s on 16 vCPUs (AMD EPYC)."]}